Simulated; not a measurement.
{"formula": "SrV(AsO4)2", "space_group": "C2/m", "property": "surface energy and band edges", "of": {"face": "(0 0 1)", "termination": "half a plane of Sr, with O at 0.61 Å beneath it as cut"}, "method": {"name": "r²SCAN+U (U = 1 eV on V) on a slab, with HSE06 for the band edges that are marked so", "program": "dft", "known_error": "Magnets with a gap are untested, and on ten faces of other crystals ionisation energies were on average 0.8 eV too low in r²SCAN and 0.4 eV off in HSE06, and up to 1.7 and 1.1 too low. No slab in those tests had a U."}, "notes": ["The slab was started in the crystal's magnetic order, and no other was tried at the face.", "The moments are sizes, for each element's outermost atoms, however deep those lie. Each is within a sphere whose radius is about 0.4 of its atom's shortest bond, so a change in that bond at the face changes the value by that alone.", "The cut leaves half of one plane on each side, and a face that ends in a whole plane can have very different values.", "In the slab's middle, the orbitals that have a U started from the crystal's own filling. Near its faces they went on from a thinner slab's, which had started from that too. The free atoms were slightly shaken. The outer ions' other fillings weren't searched, and one may lie lower.", "The slab is bare and stoichiometric. A learned potential (PET-OMat) chose its cut and starting positions, from which r²SCAN+U relaxed it, with its middle held. A reconstruction may have been missed.", "The remaining notes are on the crystal's structure and ground state.", "r²SCAN+U can choose the wrong magnetic order, or give one to a crystal that really has none.", "A U can give moments to a compound with one d electron that really has none, as it does the metal SrVO₃, and VO₂, whose ions really pair."], "caution": "Some of these results are doubtful; see the notes after them.", "values": {"surface_energy_J_per_m2": 0.77, "ionisation_energy_eV": 4.58, "electron_affinity_eV": 3.07, "ionisation_energy_hse06_eV": 5.75, "electron_affinity_hse06_eV": 2.63, "gap_at_face_eV": 1.51, "tensile_surface_stress_averaged_over_directions_N_per_m": -0.3, "outer_atoms_move_out_from_slab_middle_A": {"Sr": -0.43}, "moment_within_spheres_of_topmost_atoms_μB": {"V": 0.79}, "their_moment_within_spheres_in_the_crystal_μB": {"V": 0.8}}, "structure": {"cell": {"a": 8.063, "b": 5.452, "c": 7.413, "beta": 94.12}, "sites": [["Sr", "2a", 0, 0, 0], ["V", "2c", 0, 0, 0.5], ["As", "4i", 0.3719, 0, 0.713], ["O", "4i", 0.2291, 0, 0.5327], ["O", "4i", 0.3031, 0, 0.9177], ["O", "8j", -0.0104, 0.2435, 0.6944]], "relaxed_in": "r²SCAN+U (U = 1 eV on V)", "starting_structure": "a calculated one from the Open Quantum Materials Database", "slab": {"atoms": 72, "thickness_A": 22.2, "surface_cell": {"a": 4.87, "b": 9.12, "gamma": 97.8}}}, "ground_state": {"method": "r²SCAN+U", "program": "dft", "energy_above_hull_meV_per_atom": 30, "magnetic_order": "antiferromagnetic"}, "notes_on_the_results": {"notes": ["In HSE06 the crystal and the slab may have their open shells in different states, so its band edges are less sure.", "The cut breaks 13.6 Sr–O (2.56 to 2.62 Å) bonds per nm², besides 9.1 Sr–O (3.19 Å) contacts, for the two new faces together."]}, "run_times": {"this_property": ["The learned potential PET-OMat, first guess at the structure, which DFT may not use (24 atoms): 10 s on 4 vCPUs (AMD EPYC).", "The learned potential PET-OMat, screening and relaxations of candidate slabs, 4 runs: from 4.7 min (at most 96 atoms, 1 face) to 17 min (at most 96 atoms, 12 faces) on 16 vCPUs, summing to 39 min.", "r²SCAN+U relaxation in a fixed cell, 9 runs (spin-polarised): from 39 s (24 atoms, 60 k-points, 6 steps) to 5.8 min (72 atoms, 8 k-points, cell with vacuum, 7 steps) on 16 vCPUs, summing to 25 min.", "r²SCAN+U single point, 13 runs (spin-polarised): from 10 s (24 atoms, 40 k-points) to 2.8 min (72 atoms, 15 k-points, cell with vacuum) on 16 vCPUs, summing to 16 min.", "r²SCAN+U single point with band energies, 4 runs (spin-polarised): from 15 s (24 atoms, 45 k-points, bands at 1 k-point) to 13 min (144 atoms, 4 k-points, bands at 14 k-points, cell with vacuum) on 16 vCPUs, summing to 20 min.", "HSE06 single point with band energies (24 atoms, 45 k-points, bands at 4 k-points, spin-polarised): 85 s on 16 vCPUs (AMD EPYC).", "HSE06 single point, out of memory (96 atoms, 4 k-points, spin-polarised, cell with vacuum): 13 s on 16 vCPUs (AMD EPYC).", "HSE06 single point, 2 runs (48 atoms, 6 k-points, spin-polarised, cell with vacuum): 60 to 61 min each on 16 vCPUs.", "Together these used 60 vCPU-hours.", "These runs were for 3 cuts of its faces together."]}}